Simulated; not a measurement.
{"formula": "Li4Ga3Si3O12Cl", "space_group": "P-43n", "property": "electronic permittivity and Born charges", "method": {"name": "HSE06 perturbation theory, with the ions held, on the structure from r²SCAN", "program": "dft", "known_error": "In our tests of HSE06 on 19 crystals without moments, the electronic permittivity was typically 2% from the measured one, and at worst 35% too low."}, "notes": ["The indices and the reflectance, at normal incidence, hold well below the gap and above the vibrations, and the polarisability is by Clausius and Mossotti's relation.", "Tensors have x along a and y in the plane of a and b, and a Born tensor is that of the atom at its site's listed position, with a row for each direction of the field.", "The structure's stability wasn't tested in HSE06.", "The remaining notes are on the crystal's structure and ground state.", "The gap in r²SCAN is typically 20 to 30% too narrow, by our tests."], "structure": {"cell": {"a": 8.495}, "sites": [["Li", "8e", 0.171, 0.171, 0.171], ["Ga", "6c", 0.25, 0.5, 0], ["Si", "6d", 0.25, 0, 0.5], ["O", "24i", 0.0998, 0.3739, 0.6453], ["Cl", "2a", 0, 0, 0]], "relaxed_in": "r²SCAN", "starting_structure": "a calculated one from the Materials Project"}, "values": {"electronic_permittivity": 2.45, "refractive_index": 1.57, "principal_refractive_indices": [1.566, 1.566, 1.566], "birefringence": 0.0, "reflectance_below_the_gap": 0.049, "electronic_polarisability_Å3_per_formula_unit": 23.9, "electronic_permittivity_tensor": [[2.45, 0, 0], [0, 2.45, 0], [0, 0, 2.45]], "born_charges_e": [{"site": "Li", "mean": 1.08, "tensor": [[1.08, 0.01, 0.01], [0.01, 1.08, 0.01], [0.01, 0.01, 1.08]]}, {"site": "Ga", "mean": 2.71, "tensor": [[3.03, 0, 0], [0, 2.55, 0.25], [0, -0.25, 2.55]]}, {"site": "Si", "mean": 3.01, "tensor": [[3.34, 0, 0], [0, 2.85, -0.46], [0, 0.46, 2.85]]}, {"site": "O", "mean": -1.7, "tensor": [[-1.48, 0.08, 0.02], [0.25, -1.8, -0.62], [0.05, -0.66, -1.83]]}, {"site": "Cl", "mean": -1.05}]}, "ground_state": {"method": "r²SCAN", "program": "dft", "energy_above_hull_meV_per_atom": 5, "magnetic_order": "none"}, "run_times": {"this_property": ["HSE06 single point (46 atoms, 4 k-points): 25 s on 16 vCPUs (Intel Xeon).", "HSE06 DFPT permittivity and Born charges with their ground state (46 atoms, 4 k-points, further k-points of its own for the field's response): 2.4 min on 16 vCPUs (Intel Xeon).", "Together these used 45 vCPU-minutes."]}}